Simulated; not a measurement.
{"formula": "NiH6I2", "space_group": "C2/m", "property": "refractive index and optical absorption", "method": {"name": "r²SCAN+rVV10 by independent particles, moved to HSE06's gap, without excitons, local fields, phonons or spin–orbit coupling", "program": "dft"}, "notes": ["The onsets share the error of HSE06's gap. In our tests on eight compounds of Cr, Fe, Co or Ni without moments, HSE06's gap was always wider than the measured one, by 0.5 to 2.3 eV, about as much as it lay above plain r²SCAN's.", "Coordinates of k are in the reciprocal axes of the conventional cell."], "caution": "Some of these results are doubtful; see the notes after them.", "values": {"refractive_index_at_long_wavelengths": 1.86, "electronic_permittivity": 3.46, "refractive_index_at_589_nm": 1.94, "refractive_index_at_589_nm_by_polarisation": {"along a": 1.65, "along b": 1.93, "along c": 2.19}, "birefringence_at_long_wavelengths": 0.45, "birefringence_at_589_nm": 0.54, "abbe_number": null, "onset_of_direct_absorption_at_1_per_μm_eV": 3.01, "onset_above_band_gap_eV": 0.64, "onset_of_direct_absorption_at_10_per_μm_eV": 3.91, "direct_absorption_at_589_nm_per_μm": 0, "efficiency_of_an_ideal_solar_cell_0.5_μm_thick_by_direct_absorption_percent": 3.2}, "structure": {"cell": {"a": 5.858, "b": 15.369, "c": 3.647, "beta": 90.78}, "sites": [["Ni", "2a", 0, 0, 0], ["H", "4i", 0.4358, 0, 1.0017], ["H", "8j", 0.0351, 0.3097, 0.086], ["I", "4h", 0, 0.1102, 0.5]], "relaxed_in": "r²SCAN+rVV10", "starting_structure": "a calculated one from the Alexandria database"}, "ground_state": {"method": "r²SCAN+rVV10", "program": "dft", "energy_above_hull_meV_per_atom": 96, "magnetic_order": "none"}, "notes_on_the_results": {"notes": ["The shift to HSE06's gap, of 1.91 eV, is probably set by d or f levels. It would then be false for the other transitions, and this spectrum far from the real one.", "Every transition is moved up by 1.91 eV, which makes the least direct gap 2.67 eV, as in HSE06. The band gap in HSE06 is 2.37 eV, and without phonons nothing is absorbed between the two.", "The transition across r²SCAN+rVV10's least direct gap, at a point near k = (0, 1, 0.25), is forbidden or nearly so: its Kane energy 2|p|²/m is under 0.01 eV. The first transition at that point whose mean Kane energy is 1 eV or more lies 2.06 eV higher.", "Direct absorption that is under 1 per μm, but can still matter in a thick piece, begins at the least direct gap of 2.67 eV.", "Some polarisation reaches 1 per μm at 2.84 eV, and at 3.04 eV all of them do, a spread of 0.21 eV. The first polarisation lies at 27° from c and the last at 17° from a, 81° apart. In between, the strongest absorption falls back to 1.0 per μm, at 2.97 eV.", "Up to 10 eV, the mean ε₂, smoothed by 0.1 eV, has peaks of 0.23 at 3.1 eV, 7.1 at 4.5 eV and 5.7 at 6.8 eV.", "The mean index rises by 0.0679 from 656 to 486 nm, for an Abbe number of 13.8, which doesn't count, since the crystal absorbs at or near those wavelengths.", "Sunlight (AM1.5G) offers 7.9 mA/cm² above the band gap of 2.37 eV, of which a film 500 nm thick on a mirror, with no reflection at its front, absorbs 1.7 by direct transitions. With only the radiative loss of a perfect absorber with that gap, a film's efficiency would be 3.2%. That is as uncertain as the absorption near the edge.", "The shift exceeds the gap that it corrects, so the strength of the absorption near the edge is uncertain. Local fields would lower the index and the absorption most for light polarised perpendicular to its chains. If p, d or f levels of I form a band edge, spin–orbit coupling mixes them, which can brighten a weak or forbidden transition, though not one that parity forbids, and can shrink the spread between polarisations.", "The remaining notes are on the crystal's structure and ground state.", "At its size, the gap in r²SCAN+rVV10 is typically 20 to 40% too narrow, by our tests, and can be under half the real one."], "on_the_method": {"known_error": "In our test on pyrite, in which so large a shift was set by d levels, this method put the edge of absorption over 1 eV too high."}}, "run_times": {"this_property": ["HSE06 single point with band energies (9 atoms, 105 k-points, bands at 12 k-points): 35 s on 16 vCPUs (Intel Xeon).", "r²SCAN+rVV10 single point with independent-particle optics (9 atoms, 200 k-points, 100-point k-mesh for the optics, 67 bands, k·p interpolation between the k-points): 55 s on 4 vCPUs (Intel Xeon).", "r²SCAN+rVV10 single point with independent-particle optics (9 atoms, 200 k-points, 1 k-point for the optics, 18 empty bands): 28 s on 4 vCPUs (Intel Xeon).", "Together these used 15 vCPU-minutes."]}}